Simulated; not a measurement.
{"formula": "V3Co2Rh3", "space_group": "Immm", "property": "relaxed structure and formation energy", "method": {"name": "r²SCAN", "program": "dft", "known_error": "On magnetic metals in our tests, it missed measured formation enthalpies by 0.08 eV per atom and volumes by 2% on average. Its competing phases and elements may have used any of our builds. Put on one zero, their energies agreed within 0.13 meV per atom in nine of ten, but about one magnetic run in fifty ended in another state."}, "notes": ["A learned potential took the relaxation's first steps, and DFT finished it. No distortion of lower symmetry was looked for, except any that an order of spins or orbitals brings, so the crystal may be unstable against one.", "The hull is built from a list of measured and predicted phases of these elements, in the same method. Most of those were relaxed by a learned potential and then loosely by DFT, which in a few left the potential's cell as it was.", "In our tests the cohesive energies of 22 transition metals missed by 0.4 eV per atom on average, and a compound carries its elements' errors in proportion.", "The states at the Fermi level are averaged over about 0.1 eV.", "A label such as V1 counts that element's sites, in the structure's order.", "The formation energy is relative to bcc V, ferromagnetic fcc Co (lower in r²SCAN than its usual form) and fcc Rh.", "Our list of phases has no other structure of this formula, so none was compared.", "r²SCAN puts the magnetic metals Cr, Fe and Co too low in energy beside many of their compounds, so one that has been made can seem unstable, most of all where that element is among its competing phases. In our tests, the formation energies of CoSb, Co₂P, Zr₂Co, HfCo₂, FeGe, FeSi and Cr₃Si lay about 0.1 to 0.2 eV per atom above measured ones, but those of Pt's alloys with Cr or Fe (CrPt₃, FePt, FePt₃ and Fe₃Pt) lay about as far below.", "r²SCAN can give a metal moments that are too large, or that the real one lacks, and can choose the wrong order."], "caution": "Some of these results are doubtful; see the notes after them.", "structure": {"cell": {"a": 3.548, "b": 3.774, "c": 15.315}, "sites": [["V", "2a", 0, 0, 0], ["V", "4j", 0.5, 0, 0.362], ["Co", "4i", 0, 0, 0.252], ["Rh", "2c", 0.5, 0.5, 0], ["Rh", "4j", 0.5, 0, 0.1284]], "relaxed_in": "r²SCAN", "before_relaxation": {"source": "a calculated one from the Alexandria database", "space_group": "Immm", "cell": {"a": 3.578, "b": 3.781, "c": 15.268}, "sites": [["V", "2a", 0, 0, 0], ["V", "4j", 0.5, 0, 0.3593], ["Co", "4i", 0, 0, 0.2522], ["Rh", "2c", 0.5, 0.5, 0], ["Rh", "4j", 0.5, 0, 0.1282]]}}, "values": {"formation_energy_eV_per_atom": -0.247, "energy_above_hull_meV_per_atom": 85, "cohesive_energy_eV_per_atom": 5.22, "band_gap_eV": 0.0, "states_at_fermi_level_per_eV_per_atom": 1.05, "unenhanced_sommerfeld_coefficient_mJ_per_K2_per_mol_of_atoms": 2.47, "density_g_per_cm3": 9.38, "volume_Å3_per_atom": 12.82, "magnetic_order": "ferrimagnetic", "kind_of_order_is_decided_in_this_method": false, "net_moment_μB_per_formula_unit": 0.73, "dimensions_of_bonding": 3, "is_polar": false, "nearest_neighbours_Å": {"V–Co": 2.45, "V–Rh": 2.59}, "neighbours": {"V1": "8 Rh (4 at 2.59 and 4 at 2.65 Å) and 4 V at 2.83 Å [cuboctahedron]", "V2": "4 Co (2 at 2.45 and 2 at 2.57 Å), 6 Rh (4 at 2.59 and 2 at 2.76 Å) and 2 V at 2.83 Å [cuboctahedron]", "Co": "4 V (2 at 2.45 and 2 at 2.57 Å), 4 Co at 2.59 Å and 4 Rh (2 at 2.60 and 2 at 2.63 Å) [cuboctahedron]", "Rh1": "8 V (4 at 2.59 and 4 at 2.76 Å) and 4 Rh at 2.72 Å [cuboctahedron]", "Rh2": "6 V (4 at 2.59 and 2 at 2.65 Å), 4 Co (2 at 2.60 and 2 at 2.63 Å) and 2 Rh at 2.72 Å [cuboctahedron]"}, "lowest_mixture_of_other_formulas": [{"formula": "VRh", "space_group": "Cmmm", "share_of_atoms": 0.75, "formation_energy_eV_per_atom": -0.442, "structure_is_from": "the Materials Project"}, {"formula": "Co", "share_of_atoms": 0.25}], "energy_above_that_mixture_meV_per_atom": 85}, "notes_on_the_results": {"notes": ["The magnetic order is undecided, since the lowest states are too close to rank with confidence."]}, "run_times": {"relaxation_and_ground_state": ["The learned potential PET-OMat, first guess at the structure, which DFT may not use (8 atoms): 8 s on 4 vCPUs (AMD EPYC).", "r²SCAN single point (8 atoms, 100 k-points, spin-polarised): 85 s on 4 vCPUs (Intel Xeon).", "r²SCAN relaxation, 4 runs (spin-polarised): from 20 s (8 atoms, 384 k-points, 6 steps) to 63 s (16 atoms, 200 k-points, 7 steps) on 16 vCPUs (Intel Xeon), summing to 2.4 min.", "r²SCAN single point, 13 runs (8 atoms, light settings): from 16 s to 63 s (both of those: 320 k-points, spin-polarised) on 4 vCPUs (Intel Xeon), summing to 8.9 min.", "r²SCAN single point, 19 runs (spin-polarised): from 6 s (16 atoms, 160 k-points, light settings) to 87 s (16 atoms, 588 k-points) on 16 vCPUs, summing to 9.0 min.", "r²SCAN single point with band energies (8 atoms, 1,176 k-points, bands at 370 k-points, spin-polarised): 63 s on 16 vCPUs (Intel Xeon).", "Together these used 4.0 vCPU-hours."]}}